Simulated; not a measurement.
{"formula": "Ge5TeSe4", "space_group": "C2/m", "property": "dielectric response", "method": {"name": "r²SCAN perturbation theory, at 0 K", "program": "dft", "known_error": "In our tests against measurements, in r²SCAN, electronic permittivities were typically 5% off (81 crystals)."}, "notes": ["The values leave out spin–orbit coupling."], "caution": "Some of these results are doubtful; see the notes after them.", "structure": {"cell": {"a": 13.344, "b": 4.028, "c": 9.889, "beta": 119.41}, "sites": [["Ge", "2a", 0, 0, 0], ["Ge", "4i", 0.2057, 0, 0.8047], ["Ge", "4i", 0.4012, 0, 0.6166], ["Te", "2c", 0, 0, 0.5], ["Se", "4i", 0.2017, 0, 0.2914], ["Se", "4i", 0.406, 0, 0.1058]], "relaxed_in": "r²SCAN", "starting_structure": "a calculated one from the Alexandria database"}, "values": {"static_permittivity": null, "electronic_permittivity": null, "ionic_permittivity": null, "refractive_index": null, "principal_refractive_indices": null, "birefringence": null, "reflectance_below_the_gap": null, "electronic_polarisability_Å3_per_formula_unit": null, "static_permittivity_tensor": null, "electronic_permittivity_tensor": null, "born_charges_e": null, "infrared_active_frequencies_cm-1": null, "permittivity_that_each_adds": null, "other_optical_frequencies_cm-1": null, "highest_polar_longitudinal_frequency_cm-1": null}, "ground_state": {"method": "r²SCAN", "program": "dft", "energy_above_hull_meV_per_atom": 104, "magnetic_order": "none"}, "notes_on_the_results": {"notes": ["The numbers that follow are only as calculated, and are too unsure to count as results. In r²SCAN the least direct gap is only 0.18 eV, under our limit of 0.3 eV, below which the response to a field may not be converged.", "Electronic permittivity ε∞, with the ions held: 52.39 along b, and from 47.49 to 50.93 in the plane of a and c, with a mean of 50.27. Well below the gap and above the vibrations, the mean gives a refractive index of 7.090, and the birefringence is 0.347. The least direct gap is only 0.18 eV in r²SCAN, whose gaps are usually too narrow, so the electronic permittivity and the figures that follow from it may be too large. In our tests r²SCAN's ε∞ was 7% above measurement in GaAs, but 29% in Cu₂O, whose band edge has d states.", "Born charges in e, as means over directions: Ge1 +7.24, Ge2 +7.69, Ge3 +7.54, Te −7.15, Se1 −7.70 (principal values −8.67, −7.77 and −6.66), Se2 −7.57.", "The static permittivity is too unsure to count as a result. A vibration at Γ is imaginary, at 115i cm⁻¹, so in r²SCAN the crystal would distort, unless zero-point motion or heat holds it. The ions' response holds only at a minimum. Moving the atoms along the vibration at 115i cm⁻¹ would lower the space group to C2. From the electrons and the real vibrations alone, the static permittivity would be 57.8 along b, and from 51.9 to 56.9 in the plane of a and c, with a mean of 55.5.", "Optical vibrations at Γ, without the longitudinal shift, run from 115i to 164 cm⁻¹, and number 27. Other imaginary ones lie at 110i and 95i cm⁻¹. The lowest optical vibration's kinetic energy is 54% Ge and 41% Se, and the highest one's 86% Ge. With the field that a long polar wave brings, the highest frequency in any direction is 165 cm⁻¹.", "By site, the lowest vibration's kinetic energy is 30% Ge2, 22% Se2, 19% Se1 and 15% Ge3.", "The remaining notes are on the crystal's structure and ground state.", "In r²SCAN, a gap as narrow as this crystal's is often half the real one, or less."]}, "run_times": {"this_property": ["r²SCAN DFPT Γ-point phonons, permittivity and Born charges with their ground state (10 atoms, 189 k-points, 576-point k-mesh for the density and further k-points of its own for the field's response): 7.0 min on 16 vCPUs (AMD EPYC)."]}}